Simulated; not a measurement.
{"material": "amorphous Ti₀.₉Nb₀.₁O₂.₀₅ on GaN", "family": "amorphous insulators on GaN and silicon carbide", "design": {"channel": "GaN", "host": "Ti", "guest": "Nb", "share": 0.1, "nitrogen": 0}, "what": "one cell of amorphous Ti₀.₉Nb₀.₁O₂.₀₅", "formula": "Nb4Ti31O72", "method": "Quenched from the melt with the learned potential PET-MAD, which also gave the vibrations, and relaxed with its cell in r²SCAN (our DFT code). The gap with vibrations is from one snapshot, so its difference from the gap at rest is noisy. A gap is at Γ. It passes over one filled level for every 20 anions, and up to as many empty ones that are spread over fewer than ten atoms. The number of empty levels that are passed over is 1 in r²SCAN, 1 in HSE06, and in dielectric-dependent PBE0 1 at rest and 4 in the snapshot. So those four gaps may not all end on the same level. With 1 empty level passed over in each, and the same filled ones, the gaps would be 3.50, 4.70, 5.35 and 5.00 eV. Our DFT code is version 0.2.0, and VASP is version 6.6.1, in our patched build r10. PET-MAD gives forces in two ways, as the gradient of its energy and by a quicker direct prediction, which needn't agree with it. This cell was quenched with the gradient, and the glasses in the method's own check against measurements with the direct forces. The optical permittivity is from r²SCAN in VASP.", "check_against_measurements": {"summary": "Barriers for holes were compared with 18 photoemission values from three groups, mostly of simple oxides on GaN. A change of insulator within one group's values was 0.63 eV off, against 1.03 eV for predicting no change, but among the metal oxides alone it was hardly better than predicting no change. Barriers for electrons failed the same check (1.6 eV off, no better than no change), and oxynitrides, the interface's own dipole and the other properties are unchecked.", "properties": {"barrier for holes": {"bar": "missed, with an error in a change of 0.63 eV, where 0.5 was allowed and predicting no change gives 1.03", "least_change_taken_as_resolved": "0.65 eV"}}, "failed": {"barrier for electrons": "an error in a change of 1.63 eV, against a bar of 0.50 and 1.60 for predicting no change"}}, "known_limit": "Against 12 measured cases on GaN and SiC, ten of this method's conduction edges were within about 0.8 eV, as often high as low. MgO's was about 3 eV too low, and that of an oxide of Al and Ti 1.5 eV too high. So a change in the barrier for electrons between insulators was no better than predicting none.", "caveats": ["By our own rule, a cell is partly crystallised if its cations' strongest Bragg peak is over half a perfect crystal's. Glassy ones have 0.15 to 0.4 of it, and some lie between.", "The hybrid's gaps of these glasses can miss those of real films by about 2 eV either way. Silica's is 9.9 eV against a measured 8.9 (Afanas'ev and Stesmans, 2000), and MgO's barriers on GaN are 2.3 eV for holes and 0.1 for electrons, against a measured 1.2 and 2.8 (Supardan and colleagues, 2019)."], "quench_ps": 13.8, "partly_crystallised": false, "density_g_cm3": 3.117, "optical_permittivity_zz": 4.2, "gap_ev": {"r2scan": 3.499, "hse06": 4.698, "dielectric_dependent_pbe0": 5.349, "dielectric_dependent_pbe0_with_vibrations": 5.212}, "cations": {"Nb": {"anions_around": 5.0, "median_bond_angstrom": 1.904}, "Ti": {"anions_around": 5.0, "median_bond_angstrom": 1.881}}, "largest_force_left_ev_angstrom": 0.034, "structure_from_learned_potential": {"lattice_angstrom": [[11.778, 0.0, 0.0], [0.0, 11.778, 0.0], [0.0, 0.0, 11.778]], "sites_fractional": [["Ti", 0.9856, 0.5344, 0.1585], ["O", 0.9359, 0.1686, 0.0545], ["O", 0.5976, 0.768, 0.6559], ["Ti", 0.5604, 0.0967, 0.3645], ["O", 0.5256, 0.9853, 0.7115], ["O", 0.2274, 0.2202, 0.5349], ["O", 0.7491, 0.1497, 0.6668], ["O", 0.9035, 0.0153, 0.2353], ["O", 0.1005, 0.5964, 0.2508], ["O", 0.0076, 0.9328, 0.0099], ["O", 0.6873, 0.9187, 0.5245], ["O", 0.5799, 0.1209, 0.5219], ["O", 0.9129, 0.4419, 0.0167], ["O", 0.0155, 0.9563, 0.4867], ["Ti", 0.0484, 0.997, 0.6427], ["Nb", 0.494, 0.6949, 0.2438], ["Ti", 0.5868, 0.3527, 0.0162], ["O", 0.8183, 0.5274, 0.395], ["Ti", 0.8797, 0.2631, 0.6162], ["Ti", 0.3407, 0.9109, 0.4073], ["O", 0.1557, 0.3489, 0.3826], ["Ti", 0.8717, 0.2969, 0.0947], ["Ti", 0.2055, 0.8003, 0.7455], ["O", 0.2425, 0.4518, 0.1611], ["O", 0.1873, 0.771, 0.103], ["O", 0.7322, 0.3029, 0.0268], ["O", 0.3755, 0.0009, 0.5257], ["Ti", 0.2578, 0.5248, 0.845], ["O", 0.9876, 0.3464, 0.5378], ["O", 0.4224, 0.0517, 0.2944], ["O", 0.816, 0.2582, 0.2363], ["O", 0.5861, 0.247, 0.357], ["Ti", 0.8404, 0.1042, 0.7966], ["Ti", 0.3064, 0.1099, 0.6175], ["O", 0.796, 0.0543, 0.9404], ["Ti", 0.5134, 0.3888, 0.3086], ["O", 0.8721, 0.7871, 0.6123], ["O", 0.6105, 0.4219, 0.4502], ["O", 0.2184, 0.9958, 0.3491], ["Ti", 0.2796, 0.066, 0.2107], ["Nb", 0.4999, 0.8291, 0.7572], ["O", 0.3523, 0.8272, 0.6998], ["Nb", 0.1698, 0.9066, 0.0381], ["Ti", 0.2854, 0.3885, 0.495], ["Ti", 0.6473, 0.2768, 0.5205], ["Ti", 0.6525, 0.0227, 0.6343], ["O", 0.001, 0.1452, 0.5896], ["Ti", 0.1932, 0.6553, 0.3934], ["O", 0.1232, 0.0102, 0.1727], ["O", 0.0583, 0.6716, 0.4749], ["Ti", 0.8955, 0.0105, 0.0744], ["Ti", 0.01, 0.5038, 0.9149], ["Ti", 0.4492, 0.3256, 0.7474], ["O", 0.7968, 0.206, 0.4678], ["Ti", 0.4599, 0.5951, 0.9602], ["O", 0.6945, 0.0574, 0.3111], ["O", 0.9547, 0.5836, 0.7949], ["O", 0.0676, 0.5899, 0.033], ["O", 0.4012, 0.4743, 0.8336], ["O", 0.3067, 0.9888, 0.0779], ["O", 0.1364, 0.4299, 0.8682], ["O", 0.5616, 0.3116, 0.6476], ["O", 0.2526, 0.5402, 0.4678], ["O", 0.0054, 0.1511, 0.3619], ["O", 0.2585, 0.7876, 0.448], ["O", 0.7649, 0.377, 0.5908], ["O", 0.2951, 0.5855, 0.9864], ["O", 0.2378, 0.211, 0.1929], ["O", 0.5805, 0.5054, 0.99], ["Ti", 0.0725, 0.2363, 0.4761], ["O", 0.961, 0.0152, 0.7669], ["O", 0.5192, 0.3454, 0.1598], ["O", 0.4774, 0.6942, 0.8504], ["O", 0.5187, 0.2962, 0.8911], ["O", 0.7441, 0.9641, 0.7585], ["O", 0.3437, 0.3958, 0.6337], ["O", 0.5044, 0.5452, 0.294], ["O", 0.7846, 0.8912, 0.0621], ["O", 0.4539, 0.8235, 0.3322], ["O", 0.7562, 0.6095, 0.6419], ["O", 0.9008, 0.2485, 0.77], ["O", 0.8329, 0.7751, 0.4044], ["O", 0.3069, 0.6577, 0.2597], ["O", 0.012, 0.3757, 0.1885], ["O", 0.3861, 0.3549, 0.3845], ["Ti", 0.9804, 0.8002, 0.4714], ["Ti", 0.7255, 0.512, 0.5107], ["O", 0.579, 0.8791, 0.9048], ["O", 0.1929, 0.033, 0.683], ["O", 0.2083, 0.6477, 0.7681], ["O", 0.1981, 0.8719, 0.8829], ["Ti", 0.1638, 0.3425, 0.2282], ["O", 0.6595, 0.6581, 0.4519], ["Ti", 0.7212, 0.7696, 0.5437], ["Ti", 0.2241, 0.6106, 0.1409], ["Ti", 0.8569, 0.6824, 0.7316], ["Nb", 0.733, 0.8923, 0.9122], ["O", 0.0854, 0.8353, 0.6574], ["O", 0.3777, 0.1892, 0.7254], ["O", 0.462, 0.6915, 0.0897], ["O", 0.8643, 0.615, 0.1956], ["Ti", 0.0491, 0.9842, 0.3143], ["O", 0.0325, 0.8346, 0.3205], ["O", 0.6521, 0.7148, 0.2339], ["Ti", 0.774, 0.6615, 0.3162], ["Ti", 0.8327, 0.1423, 0.3283], ["O", 0.7935, 0.7548, 0.8516]]}, "structure_after_r2scan": {"lattice_angstrom": [[11.895, 0.178, -0.028], [0.178, 11.723, -0.353], [-0.028, -0.353, 11.503]], "sites_fractional": [["Ti", 0.996, 0.5329, 0.1491], ["O", 0.9479, 0.162, 0.0563], ["O", 0.6052, 0.7704, 0.6594], ["Ti", 0.5611, 0.0897, 0.3555], ["O", 0.5242, 0.9879, 0.7141], ["O", 0.2173, 0.2272, 0.5383], ["O", 0.7379, 0.1512, 0.6783], ["O", 0.912, 0.006, 0.2438], ["O", 0.1037, 0.6032, 0.241], ["O", 0.0006, 0.923, 0.0036], ["O", 0.6985, 0.912, 0.5249], ["O", 0.5869, 0.1088, 0.5147], ["O", 0.9379, 0.4248, 0.007], ["O", 0.9921, 0.963, 0.488], ["Ti", 0.042, 0.0091, 0.6431], ["Nb", 0.4963, 0.6935, 0.2441], ["Ti", 0.6032, 0.3533, 0.025], ["O", 0.8127, 0.5083, 0.3869], ["Ti", 0.8679, 0.2677, 0.6269], ["Ti", 0.3465, 0.9227, 0.4105], ["O", 0.1419, 0.369, 0.3942], ["Ti", 0.8891, 0.2949, 0.1024], ["Ti", 0.2088, 0.7991, 0.727], ["O", 0.2395, 0.4474, 0.153], ["O", 0.1833, 0.7681, 0.0855], ["O", 0.7495, 0.3142, 0.0366], ["O", 0.3751, 0.0179, 0.5338], ["Ti", 0.2656, 0.5054, 0.7841], ["O", 0.9688, 0.3564, 0.5534], ["O", 0.4164, 0.0432, 0.2942], ["O", 0.8263, 0.2536, 0.243], ["O", 0.5709, 0.2423, 0.362], ["Ti", 0.8309, 0.1099, 0.8079], ["Ti", 0.2939, 0.1258, 0.6257], ["O", 0.7896, 0.0587, 0.953], ["Ti", 0.5057, 0.3914, 0.3154], ["O", 0.8789, 0.7803, 0.6279], ["O", 0.6017, 0.4225, 0.4536], ["O", 0.2165, 0.0022, 0.3565], ["Ti", 0.2724, 0.0623, 0.211], ["Nb", 0.4996, 0.8306, 0.7584], ["O", 0.3546, 0.8291, 0.6919], ["Nb", 0.1638, 0.904, 0.029], ["Ti", 0.2677, 0.4195, 0.4807], ["Ti", 0.6373, 0.2723, 0.5233], ["Ti", 0.6509, 0.0194, 0.639], ["O", 0.9988, 0.1581, 0.5994], ["Ti", 0.1908, 0.6813, 0.3736], ["O", 0.1212, 0.0035, 0.1753], ["O", 0.0698, 0.6666, 0.4775], ["Ti", 0.8963, 0.0082, 0.0789], ["Ti", 0.0249, 0.4888, 0.9011], ["Ti", 0.4641, 0.3095, 0.7778], ["O", 0.7919, 0.2009, 0.4761], ["Ti", 0.4603, 0.5948, 0.9516], ["O", 0.697, 0.0591, 0.2975], ["O", 0.9598, 0.5735, 0.7904], ["O", 0.0761, 0.5843, 0.0198], ["O", 0.4133, 0.4569, 0.8265], ["O", 0.2997, 0.9854, 0.0704], ["O", 0.153, 0.4237, 0.8421], ["O", 0.538, 0.304, 0.6408], ["O", 0.2651, 0.5625, 0.4408], ["O", 0.0091, 0.1544, 0.3701], ["O", 0.2642, 0.8019, 0.4467], ["O", 0.7463, 0.3756, 0.6012], ["O", 0.3051, 0.5799, 0.9757], ["O", 0.2335, 0.2103, 0.1986], ["O", 0.5799, 0.499, 0.9876], ["Ti", 0.0651, 0.2489, 0.4869], ["O", 0.9546, 0.0226, 0.7701], ["O", 0.5304, 0.3439, 0.1635], ["O", 0.4758, 0.6908, 0.839], ["O", 0.5475, 0.2673, 0.8997], ["O", 0.7416, 0.9639, 0.7658], ["O", 0.2834, 0.4383, 0.6396], ["O", 0.494, 0.547, 0.2989], ["O", 0.7805, 0.8988, 0.0712], ["O", 0.4632, 0.8257, 0.3401], ["O", 0.7594, 0.6054, 0.6444], ["O", 0.8865, 0.2546, 0.7846], ["O", 0.8468, 0.7567, 0.4123], ["O", 0.3073, 0.6695, 0.2407], ["O", 0.0166, 0.3768, 0.1946], ["O", 0.372, 0.3587, 0.3774], ["Ti", 0.9898, 0.7951, 0.4902], ["Ti", 0.7221, 0.5071, 0.508], ["O", 0.5728, 0.8836, 0.911], ["O", 0.1861, 0.0431, 0.683], ["O", 0.2131, 0.6493, 0.7536], ["O", 0.1906, 0.8752, 0.8663], ["Ti", 0.1677, 0.3492, 0.2323], ["O", 0.6652, 0.6538, 0.4537], ["Ti", 0.732, 0.7658, 0.5493], ["Ti", 0.2296, 0.6076, 0.1171], ["Ti", 0.8582, 0.6749, 0.74], ["Nb", 0.7261, 0.8965, 0.9188], ["O", 0.0874, 0.8431, 0.6359], ["O", 0.3568, 0.2068, 0.7476], ["O", 0.4716, 0.6952, 0.0846], ["O", 0.8686, 0.605, 0.1883], ["Ti", 0.0543, 0.9778, 0.3266], ["O", 0.0642, 0.8245, 0.3369], ["O", 0.6546, 0.6977, 0.2358], ["Ti", 0.7789, 0.6478, 0.3163], ["Ti", 0.8351, 0.1379, 0.3318], ["O", 0.7902, 0.754, 0.8615]]}, "run_times": ["r²SCAN and HSE06 on the channel's crystal in our DFT code (4 atoms): 11 s on 16 vCPUs (Intel Xeon).", "melt and quench of the insulator on the channel with PET-MAD, 10 runs (287 atoms): 1,084 to 1,875 s each on 16 vCPUs (AMD EPYC).", "r²SCAN relaxation of the stack in our DFT code, 10 runs (377 atoms): 315 to 702 s each on 16 vCPUs (AMD EPYC, Intel Xeon).", "melt, quench and vibrations of the glass with PET-MAD, on its energy's gradient, 6 runs (107 atoms): 1,930 to 2,002 s each on 4 vCPUs (Intel Xeon).", "r²SCAN relaxation of the glass in our DFT code, 6 runs (107 atoms): 253 to 1,391 s each on 16 vCPUs (AMD EPYC, Intel Xeon).", "levels of the glass in our DFT code, once with HSE06 and twice with dielectric-dependent PBE0, 6 runs (107 atoms): 326 to 643 s each on 16 vCPUs (AMD EPYC, Intel Xeon)."]}